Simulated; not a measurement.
{"material": "Mo₀.₂₅W₀.₇₅Te₂ on MoTe₂", "family": "stacked monolayers of transition-metal dichalcogenides", "design": {"first": "MoTe2", "second": "Mo0.25W0.75Te2"}, "what": "The band offsets of one monolayer on another. The barrier for an electron is the second sheet's conduction edge less the first's, and for a hole the first's valence edge less the second's. Where a sheet's two faces are of different elements, the one named last faces the other sheet. A polar sheet's free structure may be given either way up. No sheet's stability was tested. Structures are Cartesian, in Å.", "method": "Each free sheet is relaxed in r²SCAN+rVV10 within its structure type, after a rough relaxation in PBEsol. Its band edges against the vacuum are HSE06's, with r²SCAN's shift by spin–orbit coupling. A slightly strained common cell, relaxed in r²SCAN+rVV10, adds the dipole that joining makes. It stands for a twisted or incommensurate stack, on which the spacing and binding depend. The sheets' mixing of states and screening of each other are left out, as are excitons, and an alloy is one ordered cell. All is in VASP, without spin polarisation.", "check_against_measurements": {"summary": "Five measured barriers for electrons, all between dichalcogenides of Mo, W or Pt, were missed by 0.07 eV on average, and the difference between two that share a sheet by 0.13 eV, against 0.29 for predicting no change. Three are differences of excitons' energies that neglect their binding, so are probably too small (Baranowski 2017, Catanzaro 2023, Zhao 2024), one is converted from a valence offset (Li 2021, with Goryca 2019's gaps), and the only one from tunnelling spectra was missed by 0.26 eV (Zhang 2025). No polar sheet, no sheet of Zr, Hf or Pd, and no gap or binding energy was checked.", "properties": {"barrier for electrons": {"bar": "missed, with only five measured junctions and four independent changes, where it asks for six of each (their error in a change was 0.13 eV, against 0.29 for predicting none)", "least_change_taken_as_resolved": "0.3 eV"}}, "failed": {"barrier for holes": "an error in a change of 1.12 eV, against a bar of 0.35 and 1.07 for predicting no change, mostly through three doubtful measurements among nine"}}, "warnings": ["The telluride alloy is in its prismatic form. Grown crystals with over about 8% of W are distorted semimetals instead (Rhodes et al., arXiv:1610.02480)."], "caution": "Some of these results are doubtful; see the notes after them.", "first": {"name": "MoTe2", "formula": "MoTe2", "structure_type": "trigonal prisms, like MoS₂", "edges_against_the_facing_vacuum_eV": {"r2SCAN": {"valence": -5.036, "conduction": -3.867}, "HSE06": {"valence": -5.216, "conduction": -3.713}, "HSE06_with_spin_orbit_shift": {"valence": -5.084, "conduction": -3.716}}, "edges_in_this_cell's_zone": ["K", "K"], "gap_eV": 1.367, "least_direct_gap_eV": 1.367, "vacuum_rise_from_far_to_facing_side_eV": 0.0, "before_relaxing": {"symbols": ["Te", "Mo", "Te"], "cell": [[3.5894, 0.0, 0.0], [-1.7947, 3.108512, 0.0], [0.0, 0.0, 17.58497]], "positions": [[0.0, 2.072341, 7.0], [0.0, 0.0, 8.792485], [0.0, 2.072341, 10.58497]]}, "relaxed": {"symbols": ["Te", "Mo", "Te"], "cell": [[3.542262, 0.0, 0.0], [-1.771131, 3.067689, 0.0], [0.0, 0.0, 17.591053]], "positions": [[-0.0, 2.045126, 7.0], [-0.0, 0.0, 8.795526], [-0.0, 2.045126, 10.591053]]}}, "second": {"name": "Mo0.25W0.75Te2", "formula": "MoW3Te8", "structure_type": "trigonal prisms, with the metals ordered in a 2×2 cell", "edges_against_the_facing_vacuum_eV": {"r2SCAN": {"valence": -4.885, "conduction": -3.723}, "HSE06": {"valence": -5.062, "conduction": -3.582}, "HSE06_with_spin_orbit_shift": {"valence": -4.825, "conduction": -3.601}}, "edges_in_this_cell's_zone": ["K", "K"], "gap_eV": 1.223, "least_direct_gap_eV": 1.223, "vacuum_rise_from_far_to_facing_side_eV": -0.0, "before_relaxing": {"symbols": ["Te", "Mo", "Te", "Te", "W", "Te", "Te", "W", "Te", "Te", "W", "Te"], "cell": [[7.1788, 0.0, 0.0], [-3.5894, 6.217023, 0.0], [0.0, 0.0, 17.58497]], "positions": [[0.0, 2.072341, 7.0], [0.0, 0.0, 8.792485], [0.0, 2.072341, 10.58497], [-1.7947, 5.180853, 7.0], [-1.7947, 3.108512, 8.792485], [-1.7947, 5.180853, 10.58497], [3.5894, 2.072341, 7.0], [3.5894, 0.0, 8.792485], [3.5894, 2.072341, 10.58497], [1.7947, 5.180853, 7.0], [1.7947, 3.108512, 8.792485], [1.7947, 5.180853, 10.58497]]}, "relaxed": {"symbols": ["Te", "Mo", "Te", "Te", "W", "Te", "Te", "W", "Te", "Te", "W", "Te"], "cell": [[7.085691, 0.0, 0.0], [-3.542846, 6.136389, 0.0], [0.0, 0.0, 17.596653]], "positions": [[-0.0, 2.044153, 7.0], [-0.0, 0.0, 8.798326], [-0.0, 2.044153, 10.596653], [-1.772557, 5.114312, 7.0], [-1.767593, 3.070406, 8.798326], [-1.772557, 5.114312, 10.596653], [3.542846, 2.045463, 7.002985], [-0.0, 6.131966, 8.798326], [3.542846, 2.045463, 10.593668], [1.772557, 5.114312, 7.0], [1.767593, 3.070406, 8.798326], [1.772557, 5.114312, 10.596653]]}}, "alignment": "type II, with electrons in MoTe₂ and holes in Mo₀.₂₅W₀.₇₅Te₂, 1.10 eV apart", "barriers_from_first_into_second_eV": {"electron": 0.125, "hole": -0.27}, "stack": {"principal_strains": [[-0.0193, -0.0193], [0.0205, 0.0205]], "spacing_A": 3.901, "rigid_binding_meV_per_A2": 17.07, "rise_of_second_sheet_by_the_dipole_eV": 0.011, "before_relaxing": {"symbols": ["Te", "Mo", "Te", "Te", "Mo", "Te", "Te", "Mo", "Te", "Te", "Mo", "Te", "Te", "Mo", "Te", "Te", "Mo", "Te", "Te", "Mo", "Te", "Te", "Mo", "Te", "Te", "Mo", "Te", "Te", "Mo", "Te", "Te", "Mo", "Te", "Te", "Mo", "Te", "Te", "Mo", "Te", "Te", "Mo", "Te", "Te", "W", "Te", "Te", "W", "Te", "Te", "W", "Te", "Te", "Mo", "Te", "Te", "W", "Te", "Te", "W", "Te", "Te", "W", "Te", "Te", "Mo", "Te", "Te", "W", "Te", "Te", "W", "Te", "Te", "W", "Te"], "cell": [[12.524778, 0.0, 0.0], [-6.262389, 10.846776, 0.0], [0.0, 0.0, 24.769706]], "positions": [[-1.445167, 8.621797, 7.0], [-2.890333, 10.012409, 8.795526], [-1.445167, 8.621797, 10.591053], [1.926889, 7.787429, 7.0], [0.481722, 9.178041, 8.795526], [1.926889, 7.787429, 10.591053], [5.298944, 6.953062, 7.0], [3.853778, 8.343674, 8.795526], [5.298944, 6.953062, 10.591053], [8.671, 6.118694, 7.0], [7.225833, 7.509307, 8.795526], [8.671, 6.118694, 10.591053], [-0.481722, 5.284327, 7.0], [-1.926889, 6.674939, 8.795526], [-0.481722, 5.284327, 10.591053], [2.890333, 4.44996, 7.0], [1.445167, 5.840572, 8.795526], [2.890333, 4.44996, 10.591053], [6.262389, 3.615592, 7.0], [4.817222, 5.006204, 8.795526], [6.262389, 3.615592, 10.591053], [9.634444, 2.781225, 7.0], [8.189278, 4.171837, 8.795526], [9.634444, 2.781225, 10.591053], [0.481722, 1.946857, 7.0], [-0.963444, 3.33747, 8.795526], [0.481722, 1.946857, 10.591053], [3.853778, 1.11249, 7.0], [2.408611, 2.503102, 8.795526], [3.853778, 1.11249, 10.591053], [7.225833, 0.278122, 7.0], [5.780667, 1.668735, 8.795526], [7.225833, 0.278122, 10.591053], [4.3355, 10.290531, 7.0], [9.152722, 0.834367, 8.795526], [4.3355, 10.290531, 10.591053], [-4.817222, 9.456164, 7.0], [0.0, 0.0, 8.795526], [-4.817222, 9.456164, 10.591053], [5.529326, 1.978954, 17.769706], [6.572389, 3.785592, 15.97138], [5.529326, 1.978954, 14.173053], [-0.733063, 9.207823, 17.769706], [6.567875, 0.17, 15.97138], [-0.733063, 9.207823, 14.173053], [2.397462, 3.785592, 17.766721], [-2.818938, 9.21289, 15.97138], [2.397462, 3.785592, 14.176038], [2.396126, 0.170001, 17.769706], [3.443451, 1.973887, 15.97138], [2.396126, 0.170001, 14.173053], [-0.733063, 5.594546, 17.769706], [0.31, 7.401184, 15.97138], [-0.733063, 5.594546, 14.173053], [-0.733063, 1.976639, 17.769706], [0.305487, 3.785592, 15.97138], [-0.733063, 1.976639, 14.173053], [-3.864927, 7.401185, 17.766721], [9.70584, 1.981705, 15.97138], [-3.864927, 7.401185, 14.176038], [8.658515, 3.785593, 17.769706], [-2.818938, 5.58948, 15.97138], [8.658515, 3.785593, 14.173053], [5.529326, 9.210138, 17.769706], [0.31, 0.17, 15.97138], [5.529326, 9.210138, 14.173053], [5.529326, 5.592231, 17.769706], [6.567875, 7.401184, 15.97138], [5.529326, 5.592231, 14.173053], [8.659851, 0.17, 17.766721], [3.443451, 5.597297, 15.97138], [8.659851, 0.17, 14.176038], [2.396126, 7.401185, 17.769706], [3.443451, 9.205072, 15.97138], [2.396126, 7.401185, 14.173053]]}, "relaxed": {"symbols": ["Te", "Mo", "Te", "Te", "Mo", "Te", "Te", "Mo", "Te", "Te", "Mo", "Te", "Te", "Mo", "Te", "Te", "Mo", "Te", "Te", "Mo", "Te", "Te", "Mo", "Te", "Te", "Mo", "Te", "Te", "Mo", "Te", "Te", "Mo", "Te", "Te", "Mo", "Te", "Te", "Mo", "Te", "Te", "Mo", "Te", "Te", "W", "Te", "Te", "W", "Te", "Te", "W", "Te", "Te", "Mo", "Te", "Te", "W", "Te", "Te", "W", "Te", "Te", "W", "Te", "Te", "Mo", "Te", "Te", "W", "Te", "Te", "W", "Te", "Te", "W", "Te"], "cell": [[12.524778, 0.0, 0.0], [-6.262389, 10.846776, 0.0], [0.0, 0.0, 25.090076]], "positions": [[-1.44536, 8.621693, 7.000302], [-2.891283, 10.012909, 8.822012], [-1.448204, 8.619001, 10.640843], [1.926895, 7.787694, 7.000107], [0.479732, 9.178684, 8.820021], [1.923126, 7.790094, 10.637522], [5.299472, 6.952839, 7.000515], [3.85381, 8.34451, 8.821145], [5.298819, 6.955007, 10.645168], [8.671021, 6.118666, 7.000618], [7.226502, 7.509119, 8.822451], [8.671815, 6.114172, 10.644675], [-0.481453, 5.284189, 7.0], [-1.927253, 6.673724, 8.819698], [-0.479437, 5.281805, 10.635883], [2.890608, 4.449899, 7.00034], [1.44585, 5.841151, 8.81843], [2.893692, 4.453907, 10.640356], [6.262605, 3.615587, 7.000435], [4.81902, 5.007467, 8.821261], [6.263865, 3.616131, 10.649013], [9.634119, 2.780929, 7.000544], [8.190019, 4.170495, 8.821894], [9.635577, 2.778322, 10.646423], [0.482038, 1.946615, 7.000353], [-0.962765, 3.33561, 8.820248], [0.485602, 1.947247, 10.643146], [3.853989, 1.112912, 7.000627], [2.409747, 2.503913, 8.821232], [3.854929, 1.114295, 10.647284], [7.225881, 0.278186, 7.000713], [5.780265, 1.669522, 8.822223], [7.222281, 0.278731, 10.646974], [4.335578, 10.290624, 7.000512], [9.15188, 0.833555, 8.822101], [4.333489, 10.291967, 10.645831], [-4.817274, 9.456041, 7.000558], [0.000179, -0.000385, 8.822631], [-4.817416, 9.455224, 10.646351], [5.528628, 1.977541, 18.089551], [6.571902, 3.785092, 16.318133], [5.529849, 1.976852, 14.539184], [-0.733794, 9.209036, 18.089777], [6.56745, 0.170689, 16.317187], [-0.729494, 9.212569, 14.545802], [2.397365, 3.785554, 18.085833], [-2.818138, 9.215138, 16.317354], [2.395389, 3.781551, 14.550814], [2.397235, 0.170185, 18.089664], [3.444382, 1.971214, 16.3178], [2.398059, 0.170697, 14.541197], [-0.734137, 5.593608, 18.090013], [0.310721, 7.401812, 16.319276], [-0.736269, 5.595811, 14.550512], [-0.733637, 1.977835, 18.089709], [0.302595, 3.785043, 16.318478], [-0.738208, 1.97875, 14.543438], [-3.864936, 7.401225, 18.085615], [9.705855, 1.983802, 16.317164], [-3.86472, 7.403728, 14.547205], [8.660074, 3.785709, 18.089564], [-2.820148, 5.589105, 16.317273], [8.656862, 3.787353, 14.5408], [5.528532, 9.208864, 18.08943], [0.310005, 0.169913, 16.316306], [5.529277, 9.207162, 14.541737], [5.528227, 5.593876, 18.089573], [6.565918, 7.400646, 16.316782], [5.528667, 5.589296, 14.541666], [8.659576, 0.170318, 18.085544], [3.444108, 5.597064, 16.317896], [8.661501, 0.171386, 14.545162], [2.397695, 7.401142, 18.090076], [3.444416, 9.204853, 16.317567], [2.400834, 7.398344, 14.548923]]}}, "notes_on_the_results": {"warnings": ["One barrier is too near zero for this method to settle the type of alignment."]}, "run_times": ["r²SCAN+rVV10 relaxation of a free sheet in VASP, on 9×9 k-points (3 atoms): 271 s on 16 vCPUs (Intel Xeon).", "r²SCAN and HSE06 bands of a free sheet in VASP, on 18×18 k-points (3 atoms): 262 s on 16 vCPUs (Intel Xeon).", "r²SCAN bands of a free sheet with spin–orbit coupling in VASP, on 36×36 k-points (3 atoms): 440 s on 16 vCPUs (Intel Xeon).", "r²SCAN+rVV10 relaxation of a free sheet in VASP, on 5×5 k-points (12 atoms): 1,601 s on 16 vCPUs (AMD EPYC).", "r²SCAN and HSE06 bands of a free sheet in VASP, on 6×6 k-points (12 atoms): 385 s on 60 vCPUs (Intel Xeon).", "r²SCAN bands of a free sheet with spin–orbit coupling in VASP, on 6×6 k-points (12 atoms): 180 s on 60 vCPUs (Intel Xeon).", "r²SCAN+rVV10 search for the stack's spacing in VASP, on 2×2 k-points (75 atoms): 2,781 s on 60 vCPUs (AMD EPYC).", "r²SCAN+rVV10 relaxation of the stack in VASP, on 2×2 k-points (75 atoms): 1,597 s on 60 vCPUs (AMD EPYC).", "r²SCAN+rVV10 energy and dipole of the stack in VASP, on 2×2 k-points (75 atoms): 1,073 s on 60 vCPUs (AMD EPYC).", "r²SCAN+rVV10 energy and dipole of the stack's lower sheet in VASP, on 2×2 k-points (39 atoms): 580 s on 60 vCPUs (AMD EPYC).", "r²SCAN+rVV10 energy and dipole of the stack's upper sheet in VASP, on 2×2 k-points (36 atoms): 367 s on 60 vCPUs (Intel Xeon)."]}